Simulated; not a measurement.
{"material": "amorphous SiO₂/largely crystalline HfO₂ with an oxide layer of 50% Hg and 50% Mo", "family": "dipole layers between amorphous silica and largely crystalline hafnia", "design": {"dopant": "Mo", "codopant": "Hg", "share": 50}, "added_cations_1e14_per_cm2": {"Hg": 3.63, "Mo": 3.63}, "method": "Learned potentials made this structure. NEP89 quenched the two films, and PET-MAD relaxed them, and then, with every mass set to 25 u, melted the middle of the stack at 5000 K, held it at 3200 K for 4.5 ps, cooled it to 1400 K in 9 ps and then to 100 K, and relaxed it. r²SCAN at 500 eV (PAW, Γ point, dipole correction) then relaxed it for up to 12 steps, towards 0.12 eV/Å. Atoms tagged 0 stayed where the potentials put them, and those tagged 2 moved as one body. The undoped stacks' and crystalline oxides' values were calculated beforehand in the DFT code, with the same PAW files. A threshold shift is the vacuum step of a blank, which is the same stack with a layer of HfO₂, less this stack's.", "check_against_measurements": "This method missed its check: for six elements, differences between mean shifts were 0.32 V off, where 0.25 was allowed and predicting no change gives 0.44. That supports a large change's direction, and not its size. The other quantities are unchecked. No measured shift was compared for Hg. No measured shift was compared for Mo.", "limits": "There is no silicon channel, gate metal or fixed charge, and the layer was put at the interface by hand. The potentials have no explicit long-range electrostatics. PET-MAD's energies favour large dipoles more than r²SCAN's do, so it probably exaggerates differences between layers. The slab's free faces can set its gap. The melt's height is fixed by an assumed volume for each oxide, which the added thickness mostly repeats.", "note": "This is one small glass. Its step scatters from glass to glass by 0.6 to 1.2 V, depending on the layer, so only the mean of many is a prediction. A state's shares are as the DFT code divides it among the atoms, and another division would give other shares.", "zero_of_the_shifts": "The blank only adds HfO₂ to HfO₂, which should shift nothing, yet its vacuum step lies 0.26 ± 0.05 V from that of the stack with no layer, for an unknown cause. So the zero of these shifts is unsure by about that much, and those from the blank were mostly more negative than the measured ones.", "threshold_shift_of_all_cells_V": {"mean": -0.669, "standard_error": 0.073, "cells": 98, "mean_from_the_stack_with_no_layer": -0.416}, "r2SCAN": {"vacuum_step_hafnia_less_silica_eV": 0.007, "slab_gap_eV": 1.323, "highest_filled_state_shares": {"Si": 0.03, "O": 0.78, "Hf": 0.0, "Hg": 0.18, "Mo": 0.01}, "lowest_empty_state_shares": {"Si": 0.02, "O": 0.44, "Hf": 0.01, "Hg": 0.44, "Mo": 0.09}, "threshold_shift_V": -0.403, "largest_force_left_eV_per_angstrom": 1.285, "dopants": {"Hg": {"effective_coordination_number": 2.71, "oxygen_bond_angstrom": 2.11, "share_of_its_oxygens_on_Si": 0.6, "share_of_its_oxygens_on_Hf": 0.4}, "Mo": {"effective_coordination_number": 4.12, "oxygen_bond_angstrom": 1.811, "share_of_its_oxygens_on_Si": 0.18, "share_of_its_oxygens_on_Hf": 0.59}}, "Si_O_Si_bridges": 41, "oxygens_on_one_Si": 14, "O_O_bonds": 0}, "structure_from_the_learned_potentials": {"cell_angstrom": [10.5, 10.5, 31.0], "elements": "Si O O Si Si Si Si O O Si Si O Si O O O O O O Si O O Si O O O O Si O Si O Si O O O O O O Si O O O Si O Si O Si Si O Si O Si Si O O Si O O O O O O O Si O Si O O O O O O O O O O Hf O O O O O O Hf Hf O Hf Hf Hf Hf O Hf O O Hf Hf Hf O O O O O O Hf Hf O O O O O O O Hf O O Hf O O O O O Hf O Hf O O O O O O O Hf O Hf O Hf Hf O O O Hf O Hf Hf O O Hg O O Mo O O O Hg O O Mo O O O O O O O Mo Mo Hg Hg", "tags": "111001111100101010001101100110101000101010111000011100101001101101110101111211211211111112111211211121221121112122111221211122121221121121112211111111111111111111111111", "positions_angstrom": [[0.772, 10.313, 13.758], [4.348, 4.686, 10.619], [2.775, 5.741, 12.51], [3.596, 3.694, 6.675], [5.059, 10.08, 8.495], [7.48, 4.839, 12.327], [8.407, 4.996, 18.676], [0.444, 9.656, 12.309], [0.324, 6.271, 13.506], [3.446, 5.949, 11.052], [6.963, 6.134, 8.262], [6.933, 4.547, 8.553], [9.671, 9.907, 11.249], [4.485, 0.013, 5.284], [9.006, 1.542, 16.829], [4.47, 0.942, 7.799], [0.643, 4.569, 11.569], [0.477, 1.61, 7.942], [4.698, 9.013, 7.347], [1.615, 8.083, 7.134], [2.779, 2.085, 15.598], [10.192, 5.816, 9.404], [4.222, 6.594, 6.628], [8.674, 4.714, 13.438], [7.679, 3.822, 11.027], [10.227, 4.294, 7.284], [6.672, 10.283, 8.661], [4.804, 8.78, 11.298], [1.499, 3.864, 13.942], [5.058, 1.201, 6.281], [6.089, 4.625, 13.213], [3.952, 9.093, 5.883], [10.163, 10.45, 9.797], [4.401, 7.62, 5.347], [2.312, 8.982, 5.924], [0.42, 6.954, 7.061], [0.427, 6.361, 19.303], [8.428, 6.353, 7.56], [4.254, 3.299, 9.749], [5.656, 6.439, 7.37], [4.342, 7.259, 11.063], [4.059, 3.789, 8.222], [1.334, 5.132, 12.94], [3.106, 2.309, 10.228], [7.169, 3.263, 9.542], [4.502, 2.638, 5.831], [7.608, 0.792, 7.762], [0.862, 3.185, 7.759], [8.03, 2.126, 8.634], [7.513, 7.701, 10.939], [3.256, 7.705, 16.63], [0.953, 5.054, 10.072], [9.959, 5.845, 7.8], [2.048, 3.235, 6.659], [8.938, 8.458, 10.974], [10.395, 0.1, 8.196], [6.982, 7.182, 9.492], [1.39, 3.783, 9.186], [3.802, 5.15, 6.026], [4.467, 9.564, 9.875], [4.002, 9.607, 12.414], [8.996, 0.065, 7.333], [8.523, 7.031, 14.865], [2.344, 2.486, 14.065], [0.916, 9.347, 7.935], [9.496, 5.827, 14.368], [5.728, 2.59, 9.864], [6.41, 8.751, 11.509], [6.688, 1.162, 6.446], [2.182, 6.11, 10.052], [2.917, 7.122, 7.542], [7.56, 6.367, 11.835], [1.13, 0.56, 21.649], [3.067, 4.128, 20.437], [5.712, 9.694, 19.643], [6.746, 0.18, 25.716], [7.538, 7.38, 16.599], [2.498, 10.178, 17.624], [8.676, 5.956, 24.075], [0.649, 4.262, 21.265], [4.996, 1.558, 17.61], [9.94, 3.916, 23.334], [5.572, 6.358, 19.953], [9.613, 9.911, 16.795], [1.354, 4.381, 19.308], [0.72, 8.603, 16.851], [4.468, 2.612, 19.909], [4.6, 6.37, 18.158], [10.488, 2.326, 22.019], [5.274, 5.757, 24.585], [9.061, 9.618, 20.913], [5.576, 2.188, 22.779], [5.366, 7.235, 13.925], [3.586, 9.348, 24.543], [7.157, 10.44, 20.859], [10.349, 5.742, 22.733], [7.612, 7.535, 23.369], [3.714, 9.94, 21.789], [10.389, 0.286, 18.476], [7.644, 0.517, 18.807], [6.658, 4.758, 25.559], [3.282, 1.174, 19.488], [0.378, 7.457, 23.839], [5.506, 9.799, 24.525], [4.608, 8.388, 20.976], [3.581, 7.902, 19.246], [7.42, 2.623, 23.626], [6.26, 6.037, 22.705], [8.836, 1.795, 20.972], [3.684, 7.298, 22.337], [1.998, 2.42, 23.46], [0.976, 8.789, 19.857], [2.75, 0.491, 23.288], [6.072, 7.827, 24.695], [2.623, 5.764, 18.215], [9.543, 7.893, 19.872], [6.05, 1.646, 20.789], [6.391, 0.212, 22.908], [4.632, 4.043, 23.562], [6.602, 8.488, 21.746], [3.52, 6.488, 25.087], [2.852, 3.95, 22.521], [3.794, 2.177, 21.803], [1.741, 7.611, 18.339], [8.555, 9.214, 23.987], [9.899, 0.748, 23.43], [8.863, 8.259, 17.994], [8.911, 2.344, 25.665], [9.342, 7.397, 21.887], [1.847, 5.582, 23.053], [4.466, 1.234, 24.112], [1.552, 0.35, 19.714], [7.249, 4.059, 19.352], [8.188, 0.872, 24.546], [2.355, 3.23, 17.802], [10.198, 9.314, 22.781], [8.312, 3.999, 24.76], [8.249, 6.273, 19.698], [5.881, 8.07, 17.632], [0.664, 2.256, 19.802], [2.47, 7.615, 23.843], [1.465, 9.546, 23.591], [9.224, 1.894, 18.976], [6.129, 10.107, 17.702], [8.116, 5.588, 17.241], [9.709, 3.985, 18.648], [3.382, 0.804, 11.486], [7.594, 9.565, 16.329], [5.671, 3.93, 21.337], [3.966, 2.891, 16.928], [3.684, 2.597, 13.192], [8.336, 4.893, 21.706], [5.779, 6.023, 16.309], [5.545, 1.841, 13.826], [4.688, 4.128, 18.212], [2.058, 9.585, 14.543], [2.963, 9.388, 16.141], [4.621, 9.982, 16.005], [4.93, 3.589, 15.637], [3.48, 5.565, 14.878], [8.749, 0.526, 11.889], [10.037, 10.292, 14.808], [1.326, 1.326, 13.519], [10.176, 5.054, 15.611], [6.794, 5.227, 20.982], [5.138, 5.688, 14.586], [9.656, 3.205, 15.965], [7.782, 0.646, 13.745]]}, "structure_after_r2SCAN": {"cell_angstrom": [10.5, 10.5, 31.0], "elements": "Si O O Si Si Si Si O O Si Si O Si O O O O O O Si O O Si O O O O Si O Si O Si O O O O O O Si O O O Si O Si O Si Si O Si O Si Si O O Si O O O O O O O Si O Si O O O O O O O O O O Hf O O O O O O Hf Hf O Hf Hf Hf Hf O Hf O O Hf Hf Hf O O O O O O Hf Hf O O O O O O O Hf O O Hf O O O O O Hf O Hf O O O O O O O Hf O Hf O Hf Hf O O O Hf O Hf Hf O O Hg O O Mo O O O Hg O O Mo O O O O O O O Mo Mo Hg Hg", "tags": "111001111100101010001101100110101000101010111000011100101001101101110101111211211211111112111211211121221121112122111221211122121221121121112211111111111111111111111111", "positions_angstrom": [[1.024, 9.958, 13.692], [4.57, 4.909, 10.496], [2.985, 5.426, 12.552], [3.596, 3.694, 6.675], [5.059, 10.08, 8.495], [7.715, 4.622, 12.242], [8.626, 4.357, 18.553], [0.487, 9.576, 12.192], [0.609, 5.98, 13.609], [3.521, 5.976, 11.122], [6.963, 6.134, 8.262], [6.933, 4.547, 8.553], [9.637, 9.777, 11.252], [4.485, 0.013, 5.284], [9.151, 1.003, 16.716], [4.47, 0.942, 7.799], [0.709, 4.481, 11.549], [0.477, 1.61, 7.942], [4.698, 9.013, 7.347], [1.615, 8.083, 7.134], [2.983, 1.903, 15.608], [10.24, 5.826, 9.405], [4.222, 6.594, 6.628], [8.933, 4.461, 13.286], [7.918, 3.708, 10.898], [10.227, 4.294, 7.284], [6.672, 10.283, 8.661], [4.958, 8.823, 11.356], [1.689, 3.464, 13.738], [5.058, 1.201, 6.281], [6.363, 4.228, 13.075], [3.952, 9.093, 5.883], [10.026, 10.473, 9.824], [4.401, 7.62, 5.347], [2.312, 8.982, 5.924], [0.42, 6.954, 7.061], [0.587, 5.751, 19.189], [8.428, 6.353, 7.56], [4.342, 3.45, 9.764], [5.656, 6.439, 7.37], [4.153, 7.434, 11.316], [4.059, 3.789, 8.222], [1.52, 4.832, 12.914], [3.138, 2.596, 10.368], [7.21, 3.257, 9.502], [4.502, 2.638, 5.831], [7.608, 0.792, 7.762], [0.862, 3.185, 7.759], [8.03, 2.126, 8.634], [7.6, 7.52, 10.949], [3.442, 7.187, 16.499], [0.994, 5.049, 10.084], [9.959, 5.845, 7.8], [2.048, 3.235, 6.659], [9.018, 8.294, 10.924], [10.395, 0.1, 8.196], [6.957, 7.135, 9.519], [1.39, 3.783, 9.186], [3.802, 5.15, 6.026], [4.558, 9.545, 9.918], [4.515, 9.938, 12.499], [8.996, 0.065, 7.333], [8.78, 6.662, 14.799], [2.614, 2.187, 14.055], [0.916, 9.347, 7.935], [9.748, 5.439, 14.336], [5.757, 2.637, 9.884], [6.53, 8.559, 11.59], [6.688, 1.162, 6.446], [2.227, 6.102, 10.154], [2.917, 7.122, 7.542], [7.679, 6.184, 11.826], [1.278, -0.078, 21.535], [3.264, 3.516, 20.374], [5.907, 8.999, 19.518], [6.888, -0.474, 25.595], [7.741, 6.766, 16.505], [2.574, 9.78, 17.206], [8.818, 5.302, 23.955], [0.791, 3.636, 21.137], [5.243, 1.002, 17.686], [10.082, 3.262, 23.213], [5.763, 5.702, 19.733], [9.849, 9.341, 16.752], [1.577, 3.732, 19.248], [0.838, 7.962, 16.773], [4.447, 1.823, 19.809], [4.79, 5.888, 18.001], [10.646, 1.693, 21.956], [5.416, 5.102, 24.464], [9.207, 8.977, 20.793], [5.714, 1.532, 22.653], [5.074, 6.615, 13.864], [3.728, 8.694, 24.423], [7.299, 9.788, 20.78], [10.498, 5.092, 22.62], [7.754, 6.88, 23.248], [3.912, 9.283, 21.738], [10.484, -0.277, 18.396], [7.803, -0.081, 18.674], [6.8, 4.104, 25.438], [3.466, 0.234, 19.415], [0.52, 6.803, 23.718], [5.648, 9.145, 24.404], [4.712, 7.754, 20.934], [3.724, 7.322, 19.122], [7.562, 1.969, 23.505], [6.424, 5.358, 22.533], [8.996, 1.161, 20.866], [3.864, 6.557, 22.233], [2.14, 1.766, 23.339], [1.105, 8.176, 19.678], [2.892, -0.163, 23.167], [6.214, 7.173, 24.575], [2.828, 5.133, 18.08], [9.68, 7.269, 19.75], [6.121, 0.938, 20.65], [6.533, -0.442, 22.787], [4.774, 3.389, 23.441], [6.732, 7.833, 21.64], [3.661, 5.834, 24.966], [3.006, 3.315, 22.447], [3.898, 1.506, 21.693], [1.898, 6.953, 18.214], [8.696, 8.56, 23.866], [10.04, 0.094, 23.31], [8.887, 7.801, 17.866], [9.053, 1.69, 25.544], [9.512, 6.748, 21.737], [1.989, 4.928, 22.932], [4.608, 0.58, 23.991], [1.645, -0.282, 19.626], [7.559, 3.302, 19.158], [8.33, 0.218, 24.425], [2.988, 2.464, 18.068], [10.347, 8.651, 22.685], [8.454, 3.345, 24.64], [8.411, 5.635, 19.563], [6.052, 7.533, 17.375], [0.837, 1.658, 19.67], [2.611, 6.961, 23.722], [1.607, 8.892, 23.471], [9.327, 1.386, 18.894], [6.276, 9.588, 17.688], [8.334, 5.019, 17.131], [9.979, 3.414, 18.462], [3.533, 0.933, 11.354], [7.77, 9.141, 15.979], [5.827, 3.246, 21.119], [4.422, 2.388, 16.826], [4.003, 2.198, 13.232], [8.48, 4.204, 21.553], [6.097, 5.428, 16.051], [5.571, 0.824, 14.059], [5.117, 3.776, 17.738], [2.276, 9.036, 14.277], [3.183, 8.848, 15.904], [4.835, 9.524, 15.779], [5.666, 2.485, 15.386], [3.787, 4.45, 15.094], [8.509, 0.094, 12.144], [10.335, 9.82, 14.773], [1.641, 0.946, 13.581], [10.357, 4.515, 15.492], [6.933, 4.566, 20.858], [5.299, 5.033, 14.468], [9.701, 2.697, 15.854], [8.11, -0.625, 14.032]]}, "run_times": ["melt and quench of 2 cells with the learned potential PET-MAD, 64 runs (168 atoms): 3,523 to 6,731 s each on 4 vCPUs (AMD EPYC, Intel Xeon).", "r²SCAN relaxation, 121 runs (168 atoms): 166 to 1,417 s each on 16 vCPUs (AMD EPYC, Intel Xeon).", "HSE06 single point, 3 runs (168 atoms): 482 to 1,076 s each on 16 vCPUs (AMD EPYC, Intel Xeon)."]}